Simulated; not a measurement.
{"formula": "Ca2MgZn3", "space_group": "R-3m", "property": "optical response and colour of a metal", "method": {"name": "r²SCAN", "program": "dft", "known_error": "In our tests on 21 metals, its reflectance near 633 nm missed the measured one by 4 percentage points in the median, but by 19 to 28 in copper, TiN and AuAl₂, and in an earlier test by 38 in VN."}, "notes": ["The spectrum is that of independent particles, without local fields or spin–orbit coupling. The free electrons' damping isn't calculated, but taken as 0.1 eV. The transitions between bands are smeared by 0.1 eV, and their lifetimes, which would smooth peaks and dips, are left out.", "A reflectance is a flat surface's at normal incidence, and the colour is that of its mirror reflection in daylight. They and ε are means over polarisations. The film is free-standing and has that mean ε, and the sunlight is AM1.5G. The sphere is far smaller than the wavelength, and a value for a range is a mean over photon energy.", "The lowest plasmon is taken as the first energy at which ε₁ rises through zero with an ε₂ under 2, or under 5 if that zero is sharp. The strongest peak of energy loss can lie far higher. Over 8 eV ε₁ often grazes zero, so the plasmon can be many eV wide, and another zero could have counted. Its energy hasn't been tested against measurement."], "values": {"unscreened_plasma_energy_of_free_electrons_eV": 5.66, "least_unscreened_plasma_energy_over_polarisations_eV": 5.34, "polarisation_of_plasmon_and_onset": "none, as they are those of the mean ε", "lowest_plasmon_eV": 11.22, "interband_onset_eV": null, "reflectance_percent": {"450 nm": 72, "550 nm": 77, "633 nm": 81, "650 nm": 80}, "permittivity_at_633_nm": {"ε1": -17, "ε2": 10}, "interband_ε2": {"0.5 eV": 68, "0.75 eV": 39, "1 eV": 44, "1.25 eV": 21, "1.5 eV": 17, "2 eV": 8.8, "3 eV": 3.5, "5 eV": 4.4}, "plasmonic_quality_−ε1/ε2_at_633_nm": 1.7, "colour_CIELAB": {"L*": 91, "a*": 0, "b*": 5, "C*": 5}, "sunlight_absorbed_by_an_opaque_piece_percent": 22, "daylight_through_a_10_nm_film_percent": 39, "width_of_hyperbolic_range_eV": 0.0, "absorption_of_a_small_sphere_in_water_um2_per_um3": {"400 to 700 nm": 31, "700 to 1350 nm": 3.1}, "mean_interband_ε2_from_800_to_2500_nm": 34}, "structure": {"cell": {"a": 5.704, "c": 13.734}, "sites": [["Ca", "6c", 0, 0, 0.3768], ["Mg", "3a", 0, 0, 0], ["Zn", "9d", 0.5, 0, 0.5]], "relaxed_in": "r²SCAN", "starting_structure": "a calculated one from the Alexandria database"}, "ground_state": {"method": "r²SCAN", "program": "dft", "energy_above_hull_meV_per_atom": 51, "magnetic_order": "none"}, "notes_on_the_results": {"notes": ["The free electrons' plasma energy is 5.66 eV (5.8 across c and 5.3 along c). With the transitions between bands, the lowest plasmon lies at 11.22 eV, where the mean ε₁ rises through zero and ε₂, with the free electrons' part, is 0.33.", "Up to 8 eV, the mean ε₂ of the transitions between bands has a local peak of 6.3 at 4.0 eV. It is already over 1 at 0.3 eV, the lowest energy that is looked at, so no onset is given. A clear window, in which it stays under 1 just above the plasmon, is looked for only where the plasmon lies under 5 eV.", "At 633 nm, depending on the polarisation, it reflects 83% across c and 75% along c, a contrast of 8 points.", "Between 0.5 and 5 eV, a small sphere of it in water absorbs with its most prominent peak at 3.09 eV, where its cross-section for each volume is 92 μm² per μm³ and ε is −3.7 + 3.3i for the polarisation that absorbs most. By 5 eV that cross-section has risen further, to 114. The sphere's plasmon needs ε₁ near −3.5 and a small ε₂."]}, "run_times": {"this_property": ["r²SCAN single point with independent-particle optics (6 atoms, 8×8×8 k-mesh, 84 bands, k·p interpolation between the k-points): 46 s on 4 vCPUs (AMD EPYC)."]}}